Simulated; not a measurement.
{"formula": "C13H8N2O5", "space_group": "Fdd2", "property": "refractive index and optical absorption", "method": {"name": "r²SCAN+rVV10 by independent particles, moved to HSE06's gap, without excitons, local fields, phonons or spin–orbit coupling", "program": "dft", "known_error": "In our tests on three crystals of molecules or rare-gas atoms the refractive index was 6 to 9% too high, partly because their relaxed cells are denser than the measured ones."}, "notes": ["Local fields, which are strong in a molecule or a molecular ion, would lower the index most along its bonds, and can halve the birefringence, though they hardly changed a carbonate's.", "The onsets rest on HSE06's gap, which is too narrow in such crystals, and leave out excitons, which lower a real edge and so take back much of that error, or reverse it. In our two tests, that gap lay 0.3 and 0.4 eV above the measured edge of absorption.", "The remaining notes are on the crystal's structure and ground state.", "In a crystal of molecules, the gap in r²SCAN+rVV10 was typically 35 to 45% narrower than by G₀W₀ in our tests."], "structure": {"cell": {"a": 12.626, "b": 30.097, "c": 6.008}, "sites": [["C", "8a", 0, 0, 0], ["C", "16b", -0.0038, 0.1833, 0.5656], ["C", "16b", 0.0287, 0.1694, 0.3557], ["C", "16b", 0.0471, 0.2167, 0.6827], ["C", "16b", 0.0841, 0.4753, 0.6218], ["C", "16b", 0.118, 0.4881, 0.8337], ["C", "16b", 0.1144, 0.1906, 0.26], ["H", "16b", -0.0116, 0.1425, 0.2713], ["H", "16b", 0.0204, 0.2258, 0.8472], ["H", "16b", 0.0806, 0.0154, 0.4202], ["H", "16b", 0.1079, 0.4307, 0.3467], ["O", "8a", 0, 0, 0.7961], ["O", "16b", 0.1144, 0.3297, 0.365], ["O", "16b", 0.1052, 0.1155, 0.8094], ["N", "16b", 0.0938, 0.3389, 0.1709]], "relaxed_in": "r²SCAN+rVV10", "starting_structure": "a measured one from the Crystallography Open Database"}, "values": {"refractive_index_at_long_wavelengths": 1.83, "electronic_permittivity": 3.37, "refractive_index_at_589_nm": 1.91, "refractive_index_at_589_nm_by_polarisation": {"along a": 1.92, "along b": 1.8, "along c": 2.0}, "birefringence_at_long_wavelengths": 0.182, "birefringence_at_589_nm": 0.202, "abbe_number": 14, "onset_of_direct_absorption_at_1_per_μm_eV": 3.6, "onset_above_band_gap_eV": 0.18, "onset_of_direct_absorption_at_10_per_μm_eV": 4.0, "direct_absorption_at_589_nm_per_μm": 0, "efficiency_of_an_ideal_solar_cell_0.5_μm_thick_by_direct_absorption_percent": 0.8}, "ground_state": {"method": "r²SCAN+rVV10", "program": "dft", "energy_above_hull_meV_per_atom": 473, "magnetic_order": "none"}, "notes_on_the_results": {"notes": ["Every transition is moved up by 1.13 eV, which makes the least direct gap 3.53 eV, as in HSE06. The band gap in HSE06 is 3.42 eV, and without phonons nothing is absorbed between the two.", "The transition across r²SCAN+rVV10's least direct gap, at Γ, is forbidden or nearly so: its Kane energy 2|p|²/m is under 0.01 eV. The first transition at that point whose mean Kane energy is 1 eV or more lies 0.60 eV higher.", "Some polarisation reaches 1 per μm at 3.59 eV, and at 3.71 eV all of them do, a spread of 0.12 eV. By axis, it is first reached at 3.60 eV along a, 3.71 eV along b and 3.59 eV along c.", "Up to 11 eV, the mean ε₂, smoothed by 0.1 eV, has 6 peaks, of which the lowest in energy and the most prominent are 4.6 at 4.2 eV, 2.5 at 5.9 eV, 4.4 at 6.7 eV and 1.6 at 8.4 eV.", "The remaining notes are on the crystal's structure and ground state.", "Its volume ends 6% smaller than in the measured structure from which it began. The calculation leaves out thermal and zero-point expansion."]}, "run_times": {"this_property": ["HSE06 single point with band energies (56 atoms, 24 k-points, bands at 1 k-point): 59 s on 32 vCPUs (Intel Xeon).", "r²SCAN+rVV10 single point with independent-particle optics (56 atoms, 36 k-points, 18-point k-mesh for the optics, 237 bands, k·p interpolation between the k-points): 61 s on 16 vCPUs (Intel Xeon).", "r²SCAN+rVV10 single point with independent-particle optics (56 atoms, 36 k-points, 1 k-point for the optics, 73 empty bands): 56 s on 16 vCPUs (Intel Xeon).", "Together these used 63 vCPU-minutes."]}}